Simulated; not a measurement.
{"formula": "Ba2Ru3B5", "space_group": "C2", "property": "electric field gradients and quadrupole couplings", "method": {"name": "r²SCAN", "program": "dft", "known_error": "In our tests on 74 crystals, 83 quadrupole couplings of various elements lay typically 10% from the measured ones, and within 25% four times in five, though small ones can be far off."}, "notes": ["The gradients are for atoms at rest. Vzz is the tensor's principal value of largest size. A coupling is the size of eQVzz/h, for the isotope's tabulated quadrupole moment Q (Stone, IAEA, INDC(NDS)-0833, 2021). A site's number counts its element's sites in the structure's order."], "caution": "Some of these results are doubtful; see the notes after them.", "values": {"sites": {"Ba": {"Vzz_1e21_V_per_m2": -22.4, "asymmetry": 0.22, "isotope": "137Ba", "quadrupole_coupling_size_MHz": 128, "highest_NQR_line_MHz": 64.6}, "Ru1": {"Vzz_1e21_V_per_m2": 11.2, "asymmetry": 0.28, "isotope": "101Ru", "quadrupole_coupling_size_MHz": 124, "highest_NQR_line_MHz": 36.7}, "Ru2": {"Vzz_1e21_V_per_m2": 4.84, "asymmetry": 0.87, "isotope": "101Ru", "quadrupole_coupling_size_MHz": 53.9, "highest_NQR_line_MHz": 14.6}, "B1": {"Vzz_1e21_V_per_m2": -1.85, "asymmetry": 0.07, "Vzz_axis": "towards a neighbouring Ru", "isotope": "11B", "quadrupole_coupling_size_MHz": 1.81, "highest_NQR_line_MHz": 0.908}, "B2": {"Vzz_1e21_V_per_m2": 1.81, "asymmetry": 0.21, "Vzz_axis": "at 86° to its shortest bond (to B)", "isotope": "11B", "quadrupole_coupling_size_MHz": 1.78, "highest_NQR_line_MHz": 0.895}, "B3": {"Vzz_1e21_V_per_m2": 1.28, "asymmetry": 0.06, "Vzz_axis": "at 88° to its shortest bond (to B)", "isotope": "11B", "quadrupole_coupling_size_MHz": 1.26, "highest_NQR_line_MHz": 0.63}}}, "structure": {"cell": {"a": 11.209, "b": 4.121, "c": 7.905, "beta": 123.74}, "sites": [["Ba", "4c", 0.1712, 0, 0.7858], ["Ru", "2a", 0, 0.2331, 0], ["Ru", "4c", 0.1364, 0.4962, 0.4112], ["B", "2b", 0, 0.4988, 0.5], ["B", "4c", 0.0399, 0.7371, 0.1256], ["B", "4c", 0.1456, 0.0153, 0.3191]], "relaxed_in": "r²SCAN", "starting_structure": "a calculated one from the Alexandria database"}, "ground_state": {"method": "r²SCAN", "program": "dft", "energy_above_hull_meV_per_atom": 67, "magnetic_order": "none"}, "notes_on_the_results": {"notes": ["By Löwdin's projections, B1's p orbital along the axis of Vzz holds 0.84 electrons, and the two across it 0.70 each on average; B2's p orbital along the axis of Vzz holds 0.69 electrons, and the two across it 0.92 each on average; B3's p orbital along the axis of Vzz holds 0.70 electrons, and the two across it 0.87 each on average. These counts move charge from anions to cations, so they compare only between sites with like neighbours, and to about 0.03 electron. In our tests such counts followed large changes of a gradient, but not always those of about 10%.", "At Ba, Ru1 and Ru2, a coarser mesh of k-points may change the gradient by up to a quarter, or by 0.04 × 10²¹ V/m² where it is small.", "Where the asymmetry is near 1, Vzz's sign and axis say little."]}, "run_times": {"this_property": ["r²SCAN single point with electric field gradients, 2 runs (10 atoms): 13 s (1,200 k-points) and 44 s (2,673 k-points) on 16 vCPUs (AMD EPYC).", "r²SCAN single point (10 atoms, 672 k-points): 12 s on 16 vCPUs (AMD EPYC).", "Together these used 18 vCPU-minutes."]}}